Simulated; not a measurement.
{"reaction": "Bi(OiPr)3 → Bi(OiPr)2 + OiPr", "what": "Loss of OiPr from triisopropoxobismuth as a radical, in the gas", "ligands": {"OiPr": "isopropoxo"}, "about": "Each species is calculated as one uncharged molecule in vacuum, in its lowest form found, whatever its form in a real solid, liquid or vapour. Molecules are chosen to fill series, and some have never been made.", "series": ["Loss of OiPr from M(OiPr)3 as a radical, in the gas", "Loss of X from BiX3 as a radical, in the gas", "Loss of OiPr from Bi(OiPr)Z2 as a radical, in the gas"], "method": {"program": "The DFT code, in Gaussian basis sets, with all electrons and scalar relativity (X2C).", "structures": "Shapes, conformers and spins were searched with the learned potential OrbMol-v2. The lowest few of each spin were then relaxed in PBE0-D3(BJ), which also gave the harmonic vibrations. That used x2c-TZVPPall on C and H, and the energies' basis on other atoms.", "energies": "Single points on those structures, each with a search for lower electronic states, in x2c-TZVPPall (quadruple zeta from K on) with added diffuse functions, and with no counterpoise correction. Open shells are unrestricted, and so is a singlet where that lowers it. Each species has the spin that is lowest in ωB97M-V, which is the main method. ωB97M(2) is a double hybrid.", "CCSD(T)": "On restricted Hartree–Fock orbitals, in x2c-TZVPPall, plus MP2's change on going to x2c-QZVPPall with added diffuse functions. Hf to Hg instead have cc-pwCVTZ-PP and cc-pwCVQZ-PP, with core potentials. The valence is correlated, with any shells just under it, and the rest is frozen. It isn't extrapolated to a complete basis.", "thermal_terms": "An ideal gas at 1 bar, of rigid rotors with PBE0-D3(BJ)'s unscaled harmonic vibrations. The entropy of modes under about 100 cm⁻¹ is damped by Grimme's formula. Only one conformer counts, so entropies and free energies of floppy molecules are rough. All the methods share these terms, and the spin–orbit shift.", "charges_and_bond_orders": "Intrinsic charges and spin populations come from the DFT code's own form of intrinsic atomic orbitals, and bond orders are Wiberg–Mayer indices in similar orbitals.", "spin_orbit_coupling": "Its shift is that of self-consistent two-component PBE0, in a triple-zeta basis with spin–orbit core potentials on heavy atoms. A light degenerate radical has its first-order lowering instead, and a free F, Cl or Br atom has its hydride's shift plus that lowering (an atom's from the DFT code's built-in PBE atom)."}, "check_against_measurements": "This reaction counts as unchecked, as the check had too few cases like it. On 36 measured main-group bond enthalpies (nearly all to H, halogens or alkyls, and none of them to Ga or In), ωB97M-V is off by a mean of 10 kJ/mol (3.1%), and passes the marks that were set beforehand.", "check_of_the_search": "Of 139 random reactions that were searched again, with 2.5 times the effort and other random starts, 0 of 263 species and 2 of 32 saddles came out over 4 kJ/mol lower. The largest fall in a barrier was 41 kJ/mol (13%). The reaction enthalpies moved by a mean of 0.1 kJ/mol (0.04%). That leaves out 1 whose repeat hadn't ended.", "products_less_reactants": {"enthalpy_at_298_K_kJ_per_mol": {"ωB97M-V": 278.0, "PBE0-D3(BJ)": 265.6, "r²SCAN-D4": 264.2, "ωB97M(2)": 287.8, "CCSD(T)": 289.2}, "agreement": "The 5 values agree on its sign. They span 25 kJ/mol, or 9% of ωB97M-V's.", "its_parts_kJ_per_mol": {"ωB97M-V electronic energy": 304.3, "spin–orbit shift": -16.6, "PBE0-D3(BJ) zero-point energy": -10.0, "heating to 298 K": 0.3}, "PBE0-D3(BJ)_entropy_at_298_K_J_per_mol_K": 205, "ωB97M-V_Gibbs_energy_at_1_bar_kJ_per_mol": {"298 K": 217, "500 K": 173, "700 K": 130}, "D3(BJ)_dispersion's_part_of_PBE0's_value_kJ_per_mol": 21.9}, "the_broken_bond_in_PBE0-D3(BJ)": {"ligand": "OiPr", "distances_Å": {"Bi–O": 2.053}, "bond_order": 0.74, "relaxed_force_constant_N_per_m": 265, "ligand's_intrinsic_charge_e": -0.49, "ligand's_Bader_charge_e": -0.6, "electronic_energy_to_part_the_unrelaxed_fragments_kJ_per_mol": 301, "their_relaxation_afterwards_kJ_per_mol": {"the rest": -4, "the ligand": -6}}, "ceilings_on_the_rate": {"method": "A rough ceiling, as no path was searched: the equilibrium constant, times the rate at which the two products would rejoin if every collision of hard spheres 5 Å across did so, and at most kT/h. A barrier to rejoining, a change of spin or the need to line up makes the real rate lower, perhaps by powers of ten. It's the forward rate alone, in the high-pressure limit, so a small molecule at a reactor's pressure can be far slower, and a surface far faster. The rates aren't checked against measurements, and an error of 10 kJ/mol changes one 8-fold at 300 °C. The methods share their entropies, whose error can be tenfold too, and isn't in the spread.", "200 °C": {"log10_of_the_rate_per_s": {"ωB97M-V": -10.0, "PBE0-D3(BJ)": -8.7, "r²SCAN-D4": -8.5, "ωB97M(2)": -11.1, "CCSD(T)": -11.3}, "spread_across_methods_in_powers_of_ten": 2.8, "in_ωB97M-V": {"set_by": "the products' parting", "ΔH_kJ_per_mol": 276, "log10_of_the_prefactor_of_exp(−ΔH/RT)_per_s": 20.4}}, "300 °C": {"log10_of_the_rate_per_s": {"ωB97M-V": -4.7, "PBE0-D3(BJ)": -3.5, "r²SCAN-D4": -3.4, "ωB97M(2)": -5.6, "CCSD(T)": -5.7}, "spread_across_methods_in_powers_of_ten": 2.3, "in_ωB97M-V": {"set_by": "the products' parting", "ΔH_kJ_per_mol": 275, "log10_of_the_prefactor_of_exp(−ΔH/RT)_per_s": 20.4}}, "400 °C": {"log10_of_the_rate_per_s": {"ωB97M-V": -0.9, "PBE0-D3(BJ)": 0.1, "r²SCAN-D4": 0.2, "ωB97M(2)": -1.6, "CCSD(T)": -1.8}, "spread_across_methods_in_powers_of_ten": 1.9, "in_ωB97M-V": {"set_by": "the products' parting", "ΔH_kJ_per_mol": 274, "log10_of_the_prefactor_of_exp(−ΔH/RT)_per_s": 20.3}}}, "species": [{"species": "Bi(OiPr)3", "name": "triisopropoxobismuth", "formula": "C9H21BiO3", "spin": "singlet", "starts_relaxed": {"by the learned potential": 56, "by DFT, until clearly higher": 2}, "in_PBE0-D3(BJ)": {"bonds_to_the_centre": [{"ligand": "OiPr", "count": 3, "distances_Å": {"Bi–O": 2.052}, "bond_order": 0.74, "relaxed_force_constant_N_per_m": 265, "ligand's_intrinsic_charge_e": -0.49}], "angles_degrees": {"O–Bi–O": [97, 98]}, "centre's_charge_e": {"intrinsic": 1.46, "Bader": 1.81}, "dipole_moment_D": 0.36, "highest_filled_level_eV": -7.25, "orbital_gap_eV": 6.57, "zero_point_energy_kJ_per_mol": 769.6, "entropy_at_298_K_J_per_mol_K": 578, "strongest_harmonic_infrared_bands_[cm⁻¹,km/mol]": [[990, 187], [1141, 144], [1163, 180], [3045, 126], [3130, 246]], "atoms_Å": "Bi 0.000 0.000 0.000; C -2.397 1.318 2.616; C -0.903 1.554 2.510; C -0.277 1.872 3.852; O -0.257 0.401 1.996; H -2.593 0.456 3.259; H -2.902 2.188 3.041; H -2.824 1.125 1.630; H -0.740 2.409 1.839; H -0.425 1.037 4.540; H 0.796 2.038 3.745; H -0.726 2.766 4.289; C -2.019 3.704 -0.777; C -0.821 2.803 -0.996; C -0.273 2.909 -2.406; O -1.231 1.472 -0.727; H -1.756 4.749 -0.956; H -2.390 3.608 0.244; H -2.824 3.427 -1.461; H -0.027 3.102 -0.298; H 0.016 3.937 -2.636; H 0.608 2.275 -2.521; H -1.031 2.593 -3.126; C 3.145 2.916 -0.032; C 2.351 1.865 0.717; C 3.210 1.084 1.692; O 1.779 0.993 -0.245; H 2.502 3.462 -0.724; H 3.596 3.629 0.661; H 3.941 2.441 -0.609; H 1.559 2.369 1.288; H 3.682 1.750 2.418; H 2.603 0.361 2.239; H 3.994 0.549 1.152"}}, {"species": "Bi(OiPr)2", "name": "diisopropoxobismuth", "formula": "C6H14BiO2", "spin": "doublet", "⟨S²⟩_in_ωB97M-V": 0.753, "starts_relaxed": {"by the learned potential": 32, "by DFT, until clearly higher": 3}, "in_PBE0-D3(BJ)": {"bonds_to_the_centre": [{"ligand": "OiPr", "count": 2, "distances_Å": {"Bi–O": 2.061}, "bond_order": 0.79, "relaxed_force_constant_N_per_m": 266, "ligand's_intrinsic_charge_e": -0.47}], "angles_degrees": {"O–Bi–O": [96]}, "centre's_charge_e": {"intrinsic": 0.94, "Bader": 1.19}, "centre's_intrinsic_spin_population": 0.92, "dipole_moment_D": 0.85, "highest_filled_level_eV": -5.4, "orbital_gap_eV": 2.91, "zero_point_energy_kJ_per_mol": 511.6, "entropy_at_298_K_J_per_mol_K": 482, "strongest_harmonic_infrared_bands_[cm⁻¹,km/mol]": [[980, 90], [992, 84], [1141, 80], [1156, 149], [3130, 138]], "atoms_Å": "Bi 0.000 0.000 0.000; C 3.584 -0.710 0.655; C 2.995 -0.011 -0.556; C 4.004 0.889 -1.240; O 1.893 0.796 -0.173; H 4.438 -1.330 0.374; H 2.840 -1.356 1.128; H 3.915 0.027 1.389; H 2.666 -0.774 -1.275; H 4.344 1.664 -0.550; H 3.556 1.376 -2.107; H 4.872 0.316 -1.574; C -0.830 0.519 -3.580; C 0.365 -0.228 -3.017; C 0.918 -1.240 -3.999; O -0.001 -0.929 -1.840; H -0.563 1.058 -4.491; H -1.209 1.246 -2.857; H -1.634 -0.183 -3.813; H 1.155 0.501 -2.786; H 0.155 -1.983 -4.241; H 1.234 -0.752 -4.924; H 1.776 -1.760 -3.570"}}, {"species": "OiPr", "name": "isopropoxyl radical", "formula": "C3H7O", "smiles": "CC(C)[O]", "spin": "doublet", "⟨S²⟩_in_ωB97M-V": 0.754}], "run_times": ["search over shapes, conformers and spins, with the learned potential OrbMol-v2, 3 runs (11 to 34 atoms): 14 to 527 s each on 4 vCPUs (AMD EPYC).", "PBE0-D3(BJ) relaxations and vibrations, in the DFT code (34 atoms): 694 s on 16 vCPUs (AMD EPYC).", "single points in four functionals, with PBE0's charges and bond orders, in the DFT code (34 atoms): 334 s on 16 vCPUs (AMD EPYC).", "PBE0-D3(BJ) relaxations and vibrations, in the DFT code (23 atoms): 1,108 s on 8 vCPUs (AMD EPYC).", "single points in four functionals, with PBE0's charges and bond orders, in the DFT code (23 atoms): 192 s on 8 vCPUs (AMD EPYC).", "PBE0-D3(BJ) relaxations and vibrations, in the DFT code (11 atoms): 35 s on 4 vCPUs (AMD EPYC).", "single points in four functionals, with PBE0's charges and bond orders, in the DFT code (11 atoms): 49 s on 4 vCPUs (AMD EPYC).", "PBE0 single points without and with spin–orbit coupling, in the DFT code (34 atoms): 39 s on 16 vCPUs (AMD EPYC).", "CCSD(T) in a triple-zeta basis, and MP2 in a quadruple-zeta one, in the DFT code, 2 runs (23 to 34 atoms): 67 to 70 s each on one H200.", "PBE0 single points without and with spin–orbit coupling, in the DFT code (23 atoms): 96 s on 8 vCPUs (AMD EPYC).", "PBE0 single points without and with spin–orbit coupling, in the DFT code (11 atoms): 33 s on 4 vCPUs (AMD EPYC).", "CCSD(T) in a triple-zeta basis, and MP2 in a quadruple-zeta one, in the DFT code (11 atoms): 95 s on 8 vCPUs (AMD EPYC).", "PBE0-D3(BJ) single points of the two unrelaxed fragments, in the DFT code (23 atoms): 26 s on 8 vCPUs (AMD EPYC)."]}